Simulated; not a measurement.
{"formula": "Cs3ZnSn4", "space_group": "Pmmn", "property": "plasma frequency and Fermi velocity", "method": {"name": "r²SCAN", "program": "The DFT code and BoltzTraP2 26.3.1", "known_error": "In our tests on 28 metals, its plasma frequencies missed the measured ones by 13% in the median and were mostly too high, most of all in the magnets Fe and FeSn, at 1.7 and 2.6 times the measured."}, "notes": ["BoltzTraP2 interpolated the bands from 162 irreducible k-points. The sums over the Fermi surface are at 300 K, without spin–orbit coupling. The plasma frequency is Drude's, unscreened. All electrons are taken to have one mean free path λ, which isn't calculated. Correlations that make electrons heavier are left out."], "structure": {"origin_choice": 2, "cell": {"a": 7.618, "b": 14.176, "c": 6.384}, "sites": [["Cs", "2a", 0.25, 0.25, 0.0537], ["Cs", "4e", 0.25, 0.0144, 0.6615], ["Zn", "2b", 0.25, 0.75, 0.8124], ["Sn", "4e", 0.25, 0.6365, 0.1569], ["Sn", "4f", 0.5469, 0.25, 0.5402]], "relaxed_in": "r²SCAN", "starting_structure": "a calculated one from the Alexandria database"}, "values": {"plasma_frequency_eV": 1.83, "rms_fermi_velocity_1e5_m_per_s": 4.09, "resistivity_times_mean_free_path_1e-16_ohm_m2": 60.9, "lowest_plasma_frequency_eV": 0.61, "highest_plasma_frequency_eV": 2.83, "resistivity_times_mean_free_path_along_best_axis_1e-16_ohm_m2": 25.6, "resistivity_times_mean_free_path_along_worst_axis_1e-16_ohm_m2": 515}, "ground_state": {"method": "r²SCAN", "program": "dft", "energy_above_hull_meV_per_atom": 24, "magnetic_order": "none"}, "notes_on_the_results": {"notes": ["The plasma frequency is 2.83 eV along c, 1.30 along a and 0.61 along b, with a root mean square of 1.83. On their own k-mesh, these sums have 0.33 states per eV and atom at the Fermi level.", "The resistivity times λ is 25.6 × 10⁻¹⁶ Ω m² along c, 120 along a and 515 along b, with a harmonic mean of 60.9."]}, "run_times": {"this_property": ["r²SCAN single point with band energies, 5 runs (16 atoms, 64 k-points): from 11 s (bands at 30 k-points) to 66 s (bands at 320 k-points) on 16 vCPUs, summing to 3.4 min.", "BoltzTraP2, band interpolation and Boltzmann transport, 3 runs (16 atoms): from 2 s (4 bands, 30 irreducible k-points) to 2 s (5 bands, 162 irreducible k-points) on 4 vCPUs (AMD EPYC), summing to 6 s.", "Together these used 55 vCPU-minutes."]}}